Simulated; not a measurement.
{"formula": "Li4GeS4", "space_group": "Pnma", "property": "relaxed structure and ground state", "method": {"name": "vdW-DF2", "program": "VASP 6.6.1", "in_general": "The crystal is relaxed with density functional theory in VASP, a plane-wave PAW code, using vdW-DF2, a nonlocal van der Waals functional, with spin. DFT starts from a learned potential's guess (PET-MAD or PET-OMat) where that lies near the starting structure, and from the starting structure too where the guess goes far. A few collinear magnetic orders are tried wherever a moment survives, and the relaxation keeps the starting symmetry unless such an order lowers it. All this is at 0 K, for perfectly ordered crystals, without zero-point energy, spin–orbit coupling or a Hubbard U. VASP gives the energies, forces and stresses, and our own optimiser moves the atoms and the cell, with the stress corrected for the finite cutoff."}, "structure": {"cell": {"a": 14.16, "b": 7.862, "c": 6.36}, "sites": [["Li", "4a", 0, 0, 0], ["Li", "4c", 0.089, 0.25, 0.3745], ["Li", "8d", 0.1785, 0.5037, 0.8165], ["Ge", "4c", 0.4097, 0.25, 0.8512], ["S", "4c", 0.0647, 0.25, 0.7656], ["S", "4c", 0.4125, 0.25, 0.209], ["S", "8d", 0.1573, 0.5099, 0.2142]], "relaxed_in": "vdW-DF2", "starting_structure": "a measured one from the Crystallography Open Database", "before_relaxation": {"space_group": "Pnma", "cell": {"a": 14.034, "b": 7.755, "c": 6.15}, "sites": [["Li", "4a", 0, 0, 0], ["Li", "4c", 0.0873, 0.25, 0.3685], ["Li", "8d", 0.1768, 0.5027, 0.8003], ["Ge", "4c", 0.4108, 0.25, 0.8506], ["S", "4c", 0.061, 0.25, 0.7685], ["S", "4c", 0.4129, 0.25, 0.2034], ["S", "8d", 0.1572, 0.5149, 0.2242]]}}, "values": {"volume_Å3_per_atom": 19.67, "density_g_per_cm3": 2.14, "formation_energy_eV_per_atom": -1.226, "band_gap_eV": 2.13, "least_direct_gap_eV": 2.24, "magnetic_order": "none"}, "measured": ["Measured at an unlisted temperature: a = 14.034 Å, b = 7.755 Å and c = 6.150 Å (Solid State Ionics 154, 789, 2002; COD 1531922). The relaxed volume is 5.8% larger. In the measured cell, the relaxed fractional coordinates put every atom within 0.11 Å of its measured place."], "notes_on_the_results": {"notes": ["Relaxed Li₄GeS₄: space group Pnma, 36 atoms in the primitive cell, 19.67 Å³ per atom, 2.14 g/cm³", "Neighbours: Li1 has 6 S (2 at 2.61, 2 at 2.63 and 2 at 2.97 Å) and 2 Li at 2.78 Å [LiS₆ octahedron, uneven bonds]. Li2 and Li3 have 4 S at 2.42 to 2.59 Å [LiS₄, with angles of 94 to 122°]. Ge has 4 S (1 at 2.28, 2 at 2.29 and 1 at 2.32 Å) [GeS₄ tetrahedron, angles 106 to 113°]. S1 has 1 Ge at 2.32 Å and 5 Li (1 at 2.51, 2 at 2.59 and 2 at 2.63 Å). S2 has 1 Ge at 2.28 Å and 5 Li (2 at 2.42, 1 at 2.55 and 2 at 2.97 Å). S3 has 1 Ge at 2.29 Å and 4 Li at 2.42 to 2.61 Å. The shortest Li–Ge distance is 3.08 Å.", "Formation energy: −1.226 eV per atom, from bcc Li (space group Im-3m), Ge (space group Fd-3m) and orthorhombic S₈ (space group Fddd).", "Magnetism: no moments survive from a start with parallel spins.", "Band gap (vdW-DF2): 2.13 eV, indirect, from Γ to a point near k = (0, 0, 0.33). The least direct gap is 2.24 eV, at a point near k = (0, 0, 0.33). Here k is in the reciprocal axes of the conventional cell."]}, "run_times": {"this_calculation": ["The learned potential PET-MAD, first guess at the structure, which DFT may not use (36 atoms): 14 s on 4 vCPUs (Intel Xeon).", "VASP, vdW-DF2 single point, 2 runs (36 atoms): 2.0 min (8 k-points, spin-polarised, light settings) and 2.6 min (36 k-points) on 32 vCPUs.", "The learned potential PET-OMat, finite-difference Hessian to precondition DFT's relaxation (36 atoms): 9 s on 4 vCPUs (Intel Xeon).", "VASP, vdW-DF2 relaxation (36 atoms, 8 k-points, 5 steps): 5.5 min on 32 vCPUs (Intel Xeon).", "VASP, vdW-DF2 single point with band energies (36 atoms, 18 k-points, bands at 55 k-points): 6.0 min on 32 vCPUs (AMD EPYC).", "Together these used 8.7 vCPU-hours."]}}